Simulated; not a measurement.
{"title": "Diffusion of K through RhAl, by Al vacancies", "series": ["Guests in RhAl, on the Al site", "K in intermetallic compounds, on a host atom's site"], "method": "Plane-wave PAW DFT in our DFT code, in a neutral periodic cell of the ideal crystal, of fixed size, at 0 K, with no zero-point energy or spin–orbit coupling. The learned potential PET-OMat-S 1.0 proposed starting structures, and gives none of the values. r²SCAN relaxed them with quicker settings: a 2×2×2 k-mesh, a smearing of 0.2 eV, coarser grids, larger cores for a host's late metals, and plane waves that fade out around 390 eV. r²SCAN's energies are single points at those structures, on a 8×8×8 mesh (interpolated from a coarser one) with that cutoff at 450 eV and a search for lower electronic and magnetic states, and are extrapolated from a smearing of 0.1 eV to none. PBEsol, RPBE and optB86b-vdW gave single points on the coarse mesh, with spin only where r²SCAN has moments and with those structures stretched to each one's own lattice, and take r²SCAN's correction for the mesh.", "search": "The potential found 7 forms and tried 40 paths between them. r²SCAN then made 8 relaxations, screened the saddles that could matter by single points, and made 2 climbing-image elastic bands, from bent starts. No saddle's vibrations were calculated. The search allows one vacancy, within 5.4 Å of the guest, and at most one host atom on a wrong site, so it leaves out clusters of vacancies. This is diffusion through the perfect lattice, while in a real film grain boundaries are often much faster.", "definitions": "The migration barrier is the highest saddle of the lowest path found on which the guest can travel without end, over the defect's lowest form. The pair has to travel as a whole, so the vacancy must also get round the guest, or leave it and come back. A binding energy is positive where the two attract. The activation energies are the highest saddle over the lone guest on its site, with and without the cost of making the vacancy, and hold at low temperature while few guests are paired. But where a vacancy costs less than the binding energy, most guests on these sites are paired in equilibrium, so the one with equilibrium vacancies counts from the pair, and equals the migration barrier. Clusters aren't allowed for. A guest that prefers another sort of site has to pay that difference too. A removed host atom goes to a reservoir at either of two limits. Each is where the host meets that pure element (face-centred cubic Rh; face-centred cubic Al) or, if that comes first, where the other element's vacancies cost nothing. Each method has its own limits, which are named as in r²SCAN. These are outer bounds, which ignore antisites, the host's other compounds and any that the guest would form. A relaxation volume is by how much the defect would swell a free crystal, and directions are on the conventional cell's three axes.", "known_errors": "Against measurements, the main method's activation energies with equilibrium vacancies, taken at a pure element's chemical potential or midway between the two and not at these records' narrower limits, were 51% off on average (2.25 eV, and at worst 101% too high, for Mo in MoSi₂) for 10 cases in TiC, ZrC, NbC, NiAl, MoSi₂, TiSi₂, CoSi₂ and TiN, and 9 were too high. That misses our mark for the values. The other functionals erred alike. The cell's size and the search's limits explain a part. The rest, which wasn't tested, is probably that real samples are off stoichiometry, and diffuse by clusters of defects or along boundaries. So diffusion in a real film may be many decades faster. The barrier wasn't checked apart from the other terms. In tests, a final mesh 1.6 times as dense moved 9 barriers by 0.01 eV on average (0.4% of their size, and 0.03 eV at most), and 21 vacancies' formation energies by 0.03 eV on average (1.4% of their size, and 0.13 eV at most). Cells of twice the size moved 14 barriers by 0.09 eV on average (3.0% of their size, and 0.39 eV at most), and 12 vacancies' formation energies by 0.07 eV on average (2.3% of their size, and 0.29 eV at most). VASP in our DFT code's place moved 7 barriers by 0.01 eV on average (0.3% of their size, and 0.02 eV at most), and 4 vacancies' formation energies by 0.01 eV on average (0.3% of their size, and 0.02 eV at most). The search can miss a lower path or form. Of 53 routes that a test searched again, twice as hard and with other potentials, 4 ended with a saddle or a resting form over 0.1 eV lower, and 2 with one that much higher, by up to 23% of the barrier. Binding energies are less sure in proportion. The denser mesh moved 7 of them by 0.03 eV on average (9% of their size, and 0.06 eV at most), and the larger cells moved 10 by 0.04 eV (10%, and 0.14 eV at most).", "doubts": ["Some of these results are doubtful; see the notes after them."], "host": {"name": "RhAl", "structure": "CsCl type", "space_group": "Pm-3m (221)", "r²SCAN lattice constants, Å": [2.979, 2.979, 2.979], "r²SCAN bulk modulus, GPa": 213, "supercell": "108 sites, at least 12.64 Å from their images", "formation energy, eV per atom": {"r²SCAN": -1.16, "PBEsol": -1.09, "RPBE": -1.06, "optB86b-vdW": -1.07}, "r²SCAN mean Bader charges, e": {"Rh": -2.15, "Al": 2.15}, "r²SCAN chemical potentials, in eV from the pure elements'": {"Rh-rich (where Al vacancies cost nothing)": {"Rh": -0.2, "Al": -2.13}, "Al-rich (where Rh vacancies cost nothing)": {"Rh": -1.98, "Al": -0.34}}}, "values": {"migration barrier, eV": {"r²SCAN": 2.02, "PBEsol": 1.94, "RPBE": 1.79, "optB86b-vdW": 1.79}, "vacancy's formation energy, eV": {"against pure Al": {"r²SCAN": 2.13, "PBEsol": 2.22, "RPBE": 1.89, "optB86b-vdW": 2.02}, "Rh-rich (where Al vacancies cost nothing)": {"r²SCAN": 0.0, "PBEsol": 0.05, "RPBE": 0.0, "optB86b-vdW": 0.0}, "Al-rich (where Rh vacancies cost nothing)": {"r²SCAN": 1.78, "PBEsol": 1.98, "RPBE": 1.59, "optB86b-vdW": 1.73}}, "activation energy with equilibrium vacancies, eV": {"Rh-rich (where Al vacancies cost nothing)": {"r²SCAN": 2.03, "PBEsol": 2.06, "RPBE": 1.79, "optB86b-vdW": 1.86}, "Al-rich (where Rh vacancies cost nothing)": {"r²SCAN": 3.81, "PBEsol": 4.0, "RPBE": 3.38, "optB86b-vdW": 3.59}}, "binding energy of the lowest pair, eV": {"r²SCAN": -0.01, "PBEsol": -0.08, "RPBE": -0.01, "optB86b-vdW": -0.07}, "activation energy at a fixed concentration of vacancies, eV": {"r²SCAN": 2.03, "PBEsol": 2.01, "RPBE": 1.79, "optB86b-vdW": 1.86}, "r²SCAN binding energy of a pair 5.16 Å apart, partly with the quicker settings, eV": -0.19, "the path's highest hop that moves the guest": {"in which": "the guest moves 2.37 Å", "its top over the lowest pair, eV": {"r²SCAN": 0.55, "PBEsol": 0.6, "RPBE": 0.54, "optB86b-vdW": 0.59}}, "directions": "That barrier is for travel in all three dimensions.", "agreement": "r²SCAN, PBEsol, RPBE and optB86b-vdW put the migration barrier from 1.79 to 2.02 eV, a spread of 11% of r²SCAN's value."}, "rates": {"about": "Each is log₁₀ of a rate in s⁻¹, as ν exp(−E/kT) with that functional's energy. ν is 6.6 THz, the frequency in a sine-shaped well of the limiting hop's r²SCAN height, length and mass. That leaves out the entropy and the number of equivalent hops, which can add two or more decades, and an error of 0.1 eV is 0.75 decades at 400 °C.", "one pair's passages over the highest saddle": {"100 °C": {"r²SCAN": -14.5, "PBEsol": -13.3, "RPBE": -11.3, "optB86b-vdW": -11.3}, "400 °C": {"r²SCAN": -2.3, "PBEsol": -1.7, "RPBE": -0.5, "optB86b-vdW": -0.6}, "800 °C": {"r²SCAN": 3.3, "PBEsol": 3.7, "RPBE": 4.4, "optB86b-vdW": 4.4}}}, "the lowest form, in r²SCAN": {"form": "The guest is on a site of Al, 0.31 Å from its centre. Empty site: Al (2.7 Å from the guest).", "guest's nearest atoms' distances, Å": {"Rh": [2.63, 2.63, 2.63, 2.63, 2.86, 2.86, 2.86, 2.86], "Al": [3.02, 3.02, 3.02, 3.02, 3.24]}, "guest's Bader charge, e": 0.53, "guest's Bader volume, Å³": 12.3, "guest's moment, μB": 0.0, "relaxation volume, Å³": 6.9, "atoms around the guest (x y z from it, Å)": "Rh -1.64 -1.24 1.64; Rh 1.64 -1.24 1.64; Rh 1.64 -1.24 -1.64; Rh -1.64 -1.24 -1.64; Rh 1.55 1.83 -1.55; Rh -1.55 1.83 1.55; Rh -1.55 1.83 -1.55; Rh 1.55 1.83 1.55; Al 3.01 0.29 0.00; Al -3.01 0.29 0.00; Al 0.00 0.29 3.01; Al 0.00 0.29 -3.01; Al 0.00 3.24 0.00"}, "the highest saddle, in r²SCAN": {"on a hop in which": "an atom of Al moves 2.87 Å", "that atom's nearest atoms' distances, Å": {"Rh": [2.3, 2.3, 2.3, 2.31]}, "guest's nearest atoms' distances, Å": {"Rh": [2.67, 2.67, 2.7, 2.71, 2.79, 2.79, 2.79, 2.79], "Al": [3.0, 3.02, 3.04, 3.04, 3.12, 3.13]}, "guest's Bader charge, e": 0.53, "guest's Bader volume, Å³": 12.0, "guest's moment, μB": 0.0, "relaxation volume, Å³": 12.7, "atoms around the guest (x y z from it, Å)": "Rh 1.39 -1.62 -1.60; Rh 1.39 1.62 -1.60; Rh 1.29 1.75 1.60; Rh 1.29 -1.76 1.60; Rh -1.71 1.55 -1.56; Rh -1.71 -1.55 -1.56; Rh -1.71 1.56 1.57; Rh -1.71 -1.56 1.57; Al -0.14 0.00 -3.00; Al -0.10 0.00 3.02; Al -0.17 3.03 -0.02; Al -0.17 -3.04 -0.02; Al -3.12 0.00 0.01; Al 2.77 0.00 1.45"}, "path": {"about": "Energies here are r²SCAN's with the quicker settings, over form A, which is the lowest with the final ones. These hops can be repeated without end, and each round advances the guest by 2.11 Å along [0 1 1] on average.", "forms": {"A": {"energy, eV": 0.0, "form": "The guest is on a site of Al, 0.31 Å from its centre. Empty site: Al (2.7 Å from the guest)."}, "B": {"energy, eV": 0.2, "form": "The guest is on a site of Al, 0.01 Å from its centre. Empty site: Al (4.2 Å from the guest)."}}, "hops": [{"from": "A", "to": "B", "in which": "an atom of Al moves 2.87 Å", "top, eV": 2.0}, {"from": "B", "to": "A", "in which": "an atom of Al moves 2.87 Å", "top, eV": 2.0}, {"from": "A", "to": "A", "in which": "the guest moves 2.37 Å", "top, eV": 0.53}]}, "notes_on_the_results": {"doubts": ["A host atom's hop limits the path, and atoms can take wrong sites well under its top. Cycles with two host atoms on wrong sites weren't tried, so the barrier is an upper bound."]}, "run_times": ["r²SCAN relaxation of the perfect supercell, in our DFT code (108 atoms): 87 s on 16 vCPUs (AMD EPYC).", "r²SCAN single points at the full cutoff, on the fine mesh with a search for lower electronic states, and on the coarse mesh, in our DFT code, 6 runs (107 to 108 atoms): 41 to 52 s each on one H100.", "single points in PBEsol, RPBE, optB86b-vdW, in our DFT code, 4 runs (107 to 108 atoms): 9 to 16 s each on one H100.", "relaxations of a reference crystal or molecule in each functional, in our DFT code, 8 runs (1 to 2 atoms): 5 to 16 s each on 8 vCPUs (AMD EPYC).", "a search for forms and paths with the learned potential PET-OMat-S 1.0, which only proposes structures (107 atoms): 350 s on 8 vCPUs (AMD EPYC).", "a stretch of the search for the lowest path, which is many r²SCAN relaxations and elastic bands, in our DFT code (107 atoms): 37 s on one H100.", "a search for single sites' forms with the learned potential PET-OMat-S 1.0, which only proposes structures, 2 runs (107 to 108 atoms): 38 to 154 s each on 4 vCPUs (AMD EPYC, Intel Xeon).", "r²SCAN relaxations of one site, in our DFT code, 2 runs (107 to 108 atoms): 50 to 57 s each on 8 vCPUs (AMD EPYC, AMD EPYC 9755)."]}